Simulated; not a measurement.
{"formula": "Li2MgHgF8", "space_group": "Cmmm", "property": "refractive index and optical absorption", "method": {"name": "r²SCAN by independent particles, moved to HSE06's gap, without excitons, local fields, phonons or spin–orbit coupling", "program": "dft", "known_error": "We have no test on magnets, and in our tests on 54 other crystals with direct gaps over 1.2 eV, it missed the refractive index measured below the gap by 3% on average."}, "notes": ["The onsets share the error of HSE06's gap. We have no test on such magnets, and in our tests on 44 magnetic insulators of 3d metals HSE06 missed the measured gap by 0.7 eV on average.", "The remaining notes are on the crystal's structure and ground state.", "r²SCAN can choose the wrong magnetic order, or give one to a crystal that really has none."], "caution": "Some of these results are doubtful; see the notes after them.", "structure": {"cell": {"a": 6.482, "b": 6.695, "c": 6.379}, "sites": [["Li", "4k", 0, 0, 0.2175], ["Mg", "2b", 0.5, 0, 0], ["Hg", "2c", 0.5, 0, 0.5], ["F", "4g", 0.2035, 0, 0], ["F", "4h", 0.1829, 0, 0.5], ["F", "8n", 0, 0.303, 0.2419]], "relaxed_in": "r²SCAN", "starting_structure": "a calculated one from the Alexandria database"}, "values": {"refractive_index_at_long_wavelengths": 2.28, "electronic_permittivity": 5.22, "refractive_index_at_589_nm": 3.51, "refractive_index_at_589_nm_by_polarisation": {"along a": 5.77, "along b": 2.09, "along c": 2.66}, "birefringence_at_long_wavelengths": 0.195, "birefringence_at_589_nm": 3.673, "abbe_number": null, "onset_of_direct_absorption_at_1_per_μm_eV": 1.6, "onset_above_band_gap_eV": 0.16, "onset_of_direct_absorption_at_10_per_μm_eV": 1.68, "direct_absorption_at_589_nm_per_μm": 30, "efficiency_of_an_ideal_solar_cell_0.5_μm_thick_by_direct_absorption_percent": 27.4}, "ground_state": {"method": "r²SCAN", "program": "dft", "energy_above_hull_meV_per_atom": 71, "magnetic_order": "antiferromagnetic"}, "notes_on_the_results": {"notes": ["Every transition is moved up by 1.08 eV, which makes the least direct gap 1.53 eV, as in HSE06. The band gap in HSE06 is 1.45 eV, and without phonons nothing is absorbed between the two.", "The transition across r²SCAN's least direct gap is forbidden or nearly so: its Kane energy 2|p|²/m is under 0.01 eV. No transition at that point up to 3.0 eV higher has a mean Kane energy of 1 eV.", "The polarisations' onsets lie close together: their spread, from where one reaches 1 per μm to where all do, is 0.05 eV.", "Up to 9 eV, the mean ε₂, smoothed by 0.1 eV, has peaks of 13 at 2.2 eV, 3.5 at 4.0 eV, 2.9 at 4.6 eV and 0.58 at 5.7 eV.", "Light of 589 nm lies above the direct gap, so the index there is the real part of a complex one, which we haven't tested and which can change fast with the wavelength. The mean index doesn't rise from 656 nm to 486, where it is 3.05 and 1.11, so it has no Abbe number.", "The mean indices, the absorption, its onsets and the efficiency are from n and k averaged over the three principal polarisations, whose permittivities are the eigenvalues of the complex tensor. The electronic permittivity is the mean of those eigenvalues in the static limit, and so needn't be the mean index squared. At 589 nm the three polarisations have indices of 2.10, 2.66 and 5.77, and coefficients 4πk/λ of 27, 49 and 14 per μm. Where the polarisations differ much, a real film or powder can be far from their mean, depending on its grains' size and orientation.", "Sunlight (AM1.5G) offers 30.9 mA/cm² above the band gap of 1.45 eV, of which a film 500 nm thick on a mirror, with no reflection at its front, absorbs 26.0 by direct transitions. With only the radiative loss of a perfect absorber with that gap, a film's efficiency would be 27.4%. That is as uncertain as the absorption near the edge.", "At photon energies where a polarisation has a negative ε₁ and an ε₂ under 0.05, it reflects light and hardly absorbs it, so its k counts as zero in the absorption, the onsets and the efficiency.", "The shift exceeds the gap that it corrects, so the strength of the absorption near the edge is uncertain. Where that absorption is strong, the index is uncertain too, even at long wavelengths. In a magnet one shift for all transitions is crude, and those within an ion's own shell, which colour many such crystals, are missing. If p, d or f levels of Hg form a band edge, spin–orbit coupling mixes them, which can brighten a weak or forbidden transition, though not one that parity forbids.", "The order of its spins splits polarisations that the given structure makes alike, so the spread of the onsets is unsure, and the birefringence may owe something to that order.", "The remaining notes are on the crystal's structure and ground state.", "In r²SCAN, a gap as narrow as this crystal's is often half the real one, or less."]}, "run_times": {"this_property": ["HSE06 single point with band energies (24 atoms, 30 k-points, bands at 8 k-points, spin-polarised): 58 s on 16 vCPUs (Intel Xeon).", "r²SCAN single point with independent-particle optics (24 atoms, 140 k-points, 70-point k-mesh for the optics, 156 bands, k·p interpolation between the k-points, spin-polarised): 55 s on 16 vCPUs (Intel Xeon).", "r²SCAN single point with independent-particle optics (24 atoms, 140 k-points, 1 k-point for the optics, 28 empty bands, spin-polarised): 19 s on 16 vCPUs (Intel Xeon).", "Together these used 35 vCPU-minutes."]}}